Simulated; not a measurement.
{"formula": "YOF", "space_group": "R-3m", "property": "a dopant's or impurity's charge states, levels and formation energy", "of": {"defect": "As on F's site"}, "series": ["Guests on F's site in YOF (R-3m)", "As on F's site in different crystals"], "results": {"r²SCAN": {"method": {"name": "r²SCAN supercell at one k-point, searched from several starting structures in PBEsol, corrected for its size, and set against HSE06's band edges, with the energies of the states that are stable or nearly so from a larger supercell of 132 atoms", "program": "VASP 6.6.1 for the supercells and the alignment of the band edges, and our DFT code for the host's permittivities, gap in HSE06 and competing phases, with our own scripts for the search, the relaxations and the size correction", "known_error": "As it's run here, against 16 measured levels of s and p elements on a site (12 in Si or Ge), this method was 0.09 eV off on average, or 7% of the gap (34% at worst), where guessing mid-gap is 31% off. That passed our mark. It gave no value for 2 more. The tests of the method as it's run here weren't blind: the calculation, and our rules for which values count, were refined after results on those cases had been seen, though nothing was fitted to them. Formation energies were checked only for 8 interstitial 3d metals in Si, and were 0.43 eV (16%) from measured ones on average, and mostly too low.", "formation_energies": "They are VASP's, all lowered by 0.08 eV, which is our DFT code's difference from it on single points at a charge of +1, each with its own elements. That is because VASP's PAW files here are lighter. At a charge of +6 the shifted energy still lies about 0.17 eV above our DFT code's."}, "values": {"host_band_gap_in_HSE06_eV": 6.64, "stable_charges": [6, 4, 2, 1, 0, -1, -2], "transition_levels": [{"charges": "+6/+4", "above_valence_band_eV": 1.5, "below_conduction_band_eV": 5.14}, {"charges": "+4/+2", "above_valence_band_eV": 2.91, "below_conduction_band_eV": 3.73}, {"charges": "+2/+1", "above_valence_band_eV": 3.11, "below_conduction_band_eV": 3.53}, {"charges": "+1/0", "above_valence_band_eV": 3.47, "below_conduction_band_eV": 3.17}, {"charges": "0/-1", "above_valence_band_eV": 3.91, "below_conduction_band_eV": 2.73}, {"charges": "-1/-2", "above_valence_band_eV": 4.29, "below_conduction_band_eV": 2.34}], "formation_energy_with_fermi_level_at_valence_band_top_eV": {"+6": -9.57, "+5": -7.29, "+4": -6.57, "+3": -3.15, "+2": -0.75, "+1": 2.36, "0": 5.83, "-1": 9.74, "-2": 14.04}, "formation_energy_with_fermi_level_in_mid_gap_eV": 5.68, "growth_for_these_energies": {"favours_the_defect": "most", "chemical_potentials_from_elements_at_0_K_eV": {"As": 0.0, "F": -4.97}, "in_equilibrium_with": ["elemental As", "solid YAs from the Materials Project", "solid Y₂O₃ from the Materials Project"]}, "unpaired_electrons": {"+6": 0, "+4": 0, "+2": 0, "+1": 1, "0": 0, "-1": 1, "-2": 0}, "capture_of_a_carrier": {"charge_before": 0, "captures": "hole", "zero_phonon_line_eV": 3.47, "relaxation_energy_eV": 1.18, "mean_phonon_energy_meV": null, "huang_rhys_factor": null, "classical_barrier_to_nonradiative_capture_eV": null, "emission_peak_if_radiative_eV": 2.3, "emission_width_at_300_K_eV": null}}, "bader_charges": {"method": "Bader's partition of r²SCAN's density in our DFT code, on VASP's structures and spins, in units of e. They are usually much smaller than formal charges.", "by_the_cell's_charge": {"+6": {"guest": 2.75, "atom_that_it_replaces": -0.85, "nearest_neighbours": [{"element": "O", "count": 6, "mean_charge": -1.33, "in_the_perfect_crystal": -1.44}]}, "+4": {"guest": 1.63, "atom_that_it_replaces": -0.85, "nearest_neighbours": [{"element": "O", "count": 3, "mean_charge": -1.33, "in_the_perfect_crystal": -1.44}]}, "+2": {"guest": 0.51, "atom_that_it_replaces": -0.85, "nearest_neighbours": [{"element": "O", "count": 2, "mean_charge": -1.33, "in_the_perfect_crystal": -1.44}]}, "+1": {"guest": 0.0, "atom_that_it_replaces": -0.85, "nearest_neighbours": [{"element": "O", "count": 2, "mean_charge": -1.38, "in_the_perfect_crystal": -1.44}]}, "0": {"guest": -0.58, "atom_that_it_replaces": -0.85, "nearest_neighbours": [{"element": "O", "count": 1, "mean_charge": -1.32, "in_the_perfect_crystal": -1.44}]}, "−1": {"guest": -1.12, "atom_that_it_replaces": -0.85, "nearest_neighbours": [{"element": "Y", "count": 4, "mean_charge": 2.15, "in_the_perfect_crystal": 2.29}, {"element": "O", "count": 3, "mean_charge": -1.43, "in_the_perfect_crystal": -1.44}, {"element": "F", "count": 3, "mean_charge": -0.85, "in_the_perfect_crystal": -0.85}]}, "−2": {"guest": -1.62, "atom_that_it_replaces": -0.85, "nearest_neighbours": [{"element": "Y", "count": 4, "mean_charge": 2.12, "in_the_perfect_crystal": 2.29}, {"element": "O", "count": 3, "mean_charge": -1.44, "in_the_perfect_crystal": -1.44}, {"element": "F", "count": 3, "mean_charge": -0.85, "in_the_perfect_crystal": -0.85}]}}}, "second_code": {"method": "Our DFT code repeated the stable states in r²SCAN as single points on VASP's structures and spins, with its own PAW files and its own energies of the elements. It then searched each for a lower electronic state, with the spin free and the atoms held. The structures, the band edges, any change in a larger supercell and any hydrogen-like estimate are taken from the first calculation, so those aren't checked.", "levels_above_valence_band": {"(+6/+4)": {"VASP_eV": 1.5, "dft_eV": 1.54, "difference_as_percent_of_the_gap": 0.6}, "(+4/+2)": {"VASP_eV": 2.91, "dft_eV": 2.94, "difference_as_percent_of_the_gap": 0.3}, "(+2/+1)": {"VASP_eV": 3.11, "dft_eV": 3.15, "difference_as_percent_of_the_gap": 0.7}, "(+1/0)": {"VASP_eV": 3.47, "dft_eV": 3.45, "difference_as_percent_of_the_gap": -0.3}, "(0/−1)": {"VASP_eV": 3.91, "dft_eV": 3.91, "difference_as_percent_of_the_gap": 0.1}, "(−1/−2)": {"VASP_eV": 4.29, "dft_eV": 4.27, "difference_as_percent_of_the_gap": -0.4}}, "formation_energy_from_the_elements_in_mid_gap": {"VASP_eV": 10.73, "dft_eV": 10.65, "difference_as_percent": -0.7}, "search_by_charge": {"+6": "It found no state more than 0.05 eV lower.", "+4": "It found no state more than 0.05 eV lower.", "+2": "It found no state more than 0.05 eV lower.", "+1": "It found no state more than 0.05 eV lower.", "0": "It found no state more than 0.05 eV lower.", "−1": "It found no state more than 0.05 eV lower.", "−2": "It found no state more than 0.05 eV lower."}}, "g0w0": {"method": "Our DFT code ran G₀W₀ from r²SCAN, without spin–orbit coupling, on the host's own cell, with a k-mesh of 8×8×4, and on the defect's closed shells, with the supercell's 66 sites and one k-point. A closed shell's quasiparticle gives the level with the atoms held, and our own code corrects that for the cell's size, taking its charge as a point. VASP's energy of the relaxation that follows is added where an electron leaves, and subtracted where one arrives. A level that takes several electrons at once is the mean of its steps. These levels weren't converged in the cell's size or checked against measurements, and a d or f level can depend strongly on the functional from which G₀W₀ starts.", "host's_gap_eV": 7.62, "levels": {"(+6/+4)": {"r²SCAN's_level_as_percent_of_HSE06's_gap": 23, "G₀W₀'s_level_above_its_valence_band_eV": 1.77, "as_percent_of_its_gap": 23, "steps": [{"from_charge": 6, "to_charge": 5, "G₀W₀'s_level_with_the_atoms_held_eV": 5.02, "r²SCAN's_relaxation_energy_eV": 2.14, "change_in_a_larger_supercell_eV": -0.09}, {"from_charge": 4, "to_charge": 5, "G₀W₀'s_level_with_the_atoms_held_eV": -0.27, "r²SCAN's_relaxation_energy_eV": 1.39, "change_in_a_larger_supercell_eV": -0.37}]}, "(+4/+2)": {"r²SCAN's_level_as_percent_of_HSE06's_gap": 44, "no_value_in_G₀W₀": "Some of the charge went to a band."}, "(+2/+1)": {"r²SCAN's_level_as_percent_of_HSE06's_gap": 47, "G₀W₀'s_level_above_its_valence_band_eV": 3.67, "as_percent_of_its_gap": 48, "steps": [{"from_charge": 2, "to_charge": 1, "G₀W₀'s_level_with_the_atoms_held_eV": 6.3, "r²SCAN's_relaxation_energy_eV": 2.48, "doubt": "Relaxed from its copy nearest the initial structure, the final state lies 0.06 eV lower in this supercell, so the relaxation energy is unsure by at least that difference.", "change_in_a_larger_supercell_eV": -0.15}]}, "(+1/0)": {"r²SCAN's_level_as_percent_of_HSE06's_gap": 52, "G₀W₀'s_level_above_its_valence_band_eV": 3.88, "as_percent_of_its_gap": 51, "steps": [{"from_charge": 0, "to_charge": 1, "G₀W₀'s_level_with_the_atoms_held_eV": 2.69, "r²SCAN's_relaxation_energy_eV": 1.18, "further_fall_to_the_orientation_as_found_eV": -0.06, "note": "That relaxation is to the final state as relaxed again from its copy nearest the initial structure. The further fall is probably an artefact of this supercell and its k-point. It enters the level as a relaxation does, since the larger supercell's change counts from the orientation as found.", "change_in_a_larger_supercell_eV": 0.07}]}, "(0/−1)": {"r²SCAN's_level_as_percent_of_HSE06's_gap": 59, "G₀W₀'s_level_above_its_valence_band_eV": 4.47, "as_percent_of_its_gap": 59, "steps": [{"from_charge": 0, "to_charge": -1, "G₀W₀'s_level_with_the_atoms_held_eV": 6.59, "r²SCAN's_relaxation_energy_eV": 2.0, "further_fall_to_the_orientation_as_found_eV": 0.07, "note": "That relaxation is to the final state as relaxed again from its copy nearest the initial structure. The further fall is probably an artefact of this supercell and its k-point. It enters the level as a relaxation does, since the larger supercell's change counts from the orientation as found.", "change_in_a_larger_supercell_eV": -0.05}]}, "(−1/−2)": {"r²SCAN's_level_as_percent_of_HSE06's_gap": 65, "G₀W₀'s_level_above_its_valence_band_eV": 4.82, "as_percent_of_its_gap": 63, "steps": [{"from_charge": -2, "to_charge": -1, "G₀W₀'s_level_with_the_atoms_held_eV": 3.86, "r²SCAN's_relaxation_energy_eV": 0.95, "further_fall_to_the_orientation_as_found_eV": 0.08, "note": "That relaxation is to the final state as relaxed again from its copy nearest the initial structure. The further fall is probably an artefact of this supercell and its k-point. It enters the level as a relaxation does, since the larger supercell's change counts from the orientation as found.", "change_in_a_larger_supercell_eV": -0.07}]}}}}, "HSE06": {"method": {"name": "HSE06 supercell at one k-point, with the atoms relaxed from where r²SCAN left them after a search in PBEsol, and corrected for its size, with r²SCAN's changes of energy in a larger supercell of 132 atoms", "program": "Our DFT code, after the semilocal runs in VASP 6.6.1, with our own scripts for the search, the relaxations and the size correction", "known_error": "As it's run here, against 18 measured levels of s and p elements on a site (13 in Si or Ge), this method was 0.08 eV off on average, or 9% of the gap (36% at worst), and mostly too high, where guessing mid-gap is 32% off. That passed our mark. The tests of the method as it's run here weren't blind: the calculation, and our rules for which values count, were refined after results on those cases had been seen, though nothing was fitted to them."}, "values": {"host_band_gap_eV": 6.64, "stable_charges": [6, 4, 2, 1, 0, -1, -2], "transition_levels": [{"charges": "+6/+4", "above_valence_band_eV": 1.7, "below_conduction_band_eV": 4.94}, {"charges": "+4/+2", "above_valence_band_eV": 3.06, "below_conduction_band_eV": 3.58}, {"charges": "+2/+1", "above_valence_band_eV": 3.32, "below_conduction_band_eV": 3.31}, {"charges": "+1/0", "above_valence_band_eV": 3.44, "below_conduction_band_eV": 3.2}, {"charges": "0/-1", "above_valence_band_eV": 4.03, "below_conduction_band_eV": 2.6}, {"charges": "-1/-2", "above_valence_band_eV": 4.32, "below_conduction_band_eV": 2.32}], "capture_of_a_carrier": {"charge_before": 1, "captures": "hole", "zero_phonon_line_eV": 3.32, "relaxation_energy_eV": 2.25, "mean_phonon_energy_meV": null, "huang_rhys_factor": null, "classical_barrier_to_nonradiative_capture_eV": null, "emission_peak_if_radiative_eV": 1.07, "emission_width_at_300_K_eV": null}}}, "DD-RSH-CAM": {"method": {"name": "DD-RSH-CAM supercell at one k-point, with the atoms relaxed from where r²SCAN left them after a search in PBEsol, and corrected for its size, with r²SCAN's changes of energy in a larger supercell of 132 atoms", "program": "Our DFT code, after the semilocal runs in VASP 6.6.1, with our own scripts for the search, the relaxations and the size correction", "known_error": "As it's run here, against 16 measured levels of s and p elements on a site (13 in Si or Ge), this method was 0.10 eV off on average, or 10% of the gap (42% at worst), and mostly too high, where guessing mid-gap is 31% off. That passed our mark. It gave no value for 2 more. The tests of the method as it's run here weren't blind: the calculation, and our rules for which values count, were refined after results on those cases had been seen, though nothing was fitted to them."}, "values": {"host_band_gap_eV": 8.52, "stable_charges": [6, 4, 2, 0, -1, -2], "further_charges_may_be_stable": true, "transition_levels": [{"charges": "+6/+4", "above_valence_band_eV": 3.19, "below_conduction_band_eV": 5.34}, {"charges": "+4/+2", "above_valence_band_eV": 4.33, "below_conduction_band_eV": 4.2}, {"charges": "+2/0", "above_valence_band_eV": 4.59, "below_conduction_band_eV": 3.93}, {"charges": "0/-1", "above_valence_band_eV": 5.22, "below_conduction_band_eV": 3.31}, {"charges": "-1/-2", "above_valence_band_eV": 5.53, "below_conduction_band_eV": 3.0}]}}}, "agreement": "The functionals r²SCAN, HSE06 and DD-RSH-CAM agree that this defect can turn positive (a donor level) or negative (an acceptor level), but not on its charges: in r²SCAN and HSE06 it is stable at a charge of +6, +4, +2, +1, 0, −1 and −2; in DD-RSH-CAM at +6, +4, +2, 0, −1 and −2. A level counts here however deep it is, and needn't dope the crystal. Further charges may be stable in DD-RSH-CAM. Of the levels that can be compared, (+6/+4) differs most: r²SCAN, HSE06 and DD-RSH-CAM put it 23%, 26% and 37% of the way up their gaps, and differ by 14% of the gap. These results aren't independent: the hybrids start from r²SCAN's structures and spins, or from each other's, and try no other charge, and r²SCAN takes HSE06's band edges.", "formation_energy_from_the_elements_in_mid_gap": {"about": "The guest comes from its element at 0 K, and any atom that it replaces returns to its own, so no compound limits their chemical potentials. The Fermi level is in the middle of HSE06's gap, and each method has its own lowest charge there. The elements have r²SCAN's structures and magnetic orders in each method, but for weak moments and moves worth under 0.05 eV, and any change that r²SCAN found in a larger supercell is added in each. Unless it's noted otherwise, the r²SCAN and rev-vdW-DF2 values are VASP's, shifted by our DFT code's difference from it on single points in r²SCAN. The HSE06 value comes from the same code and supercells as its levels, with no dispersion forces. The rev-vdW-DF2 value comes from single points in VASP on r²SCAN's structures and spins, at each charge within 0.5 eV of the lowest in r²SCAN. HSE06's and rev-vdW-DF2's formation energies haven't been checked against measurements. The charge in mid-gap is +1 in r²SCAN, +2 in HSE06, +1 in rev-vdW-DF2.", "r²SCAN": {"program": "VASP, shifted towards our DFT code", "charge": 1, "energy_eV": 10.65}, "HSE06": {"program": "our DFT code", "charge": 2, "energy_eV": 10.41, "by_charge_with_fermi_level_at_valence_band_top_eV": {"+6": -5.74, "+4": -2.35, "+2": 3.77, "+1": 7.09, "0": 10.53, "−1": 14.57, "−2": 18.89}}, "rev-vdW-DF2": {"program": "VASP, shifted towards our DFT code", "charge": 1, "energy_eV": 10.28}, "agreement": {"on_the_sign": "they agree", "spread_eV": 0.37, "spread_as_percent_of_the_mean_size": 4}}, "explaining_quantities": {"about": "These are for the first supercell, and the charges that came out stable, except those whose energy is only an estimate. Each functional relaxes from the last one's structure, and stops once it's predicted to gain under 8 meV more (16 in r²SCAN, after its first step), so distances may be a few hundredths of an Å off its own minimum, or still the last one's. One k-point can split bonds that should be equal, by as much as 6% for a soft centre in a narrow gap, and so a splitting of that size doesn't show a real distortion. A guest's move off its site may be false too. Orbitals are Kohn–Sham ones at the supercell's one k-point, which misses the band edges, and count from that functional's own valence-band top with no correction for the cell's charge, so they aren't transition levels. The nearest atoms needn't all be bonded.", "host_band_edges_on_r²SCAN's_structure_with_the_mean_potentials_aligned": {"r²SCAN": {"valence_band_top_eV": 0.0, "conduction_band_bottom_eV": 5.5}, "HSE06": {"valence_band_top_eV": -0.74, "conduction_band_bottom_eV": 5.89}}, "host_static_permittivity_in_r²SCAN_principal_values": [11.8, 12.6, 12.6], "r²SCAN": {"moments_and_shares": "within VASP's atomic spheres", "nearest_atoms_of_the_replaced_atom_Å": {"Y": [2.42, 2.43, 2.43, 2.43], "F": [2.58, 2.58, 2.58], "O": [2.72, 2.72, 2.72]}, "by_charge": {"+6": {"nearest_atoms_Å": {"O": [1.84, 1.85, 1.86, 1.87, 1.88, 1.88], "Y": [2.84, 2.84, 2.85, 3.06]}, "guest_off_its_site_Å": 2.04, "largest_move_of_a_host_atom_Å": 0.9, "the_cell's_moment_μB": 0, "highest_filled_orbital": {"eV": 0.05, "percent_on_the_guest": 0}, "lowest_empty_orbital": {"eV": 4.56, "percent_on_the_guest": 30}}, "+4": {"nearest_atoms_Å": {"O": [1.83, 1.84, 1.84, 2.48, 2.5, 2.51], "F": [2.86], "Y": [2.86, 2.87, 2.87]}, "guest_off_its_site_Å": 2.19, "largest_move_of_a_host_atom_Å": 0.71, "the_cell's_moment_μB": 0, "highest_filled_orbital": {"eV": 0.73, "percent_on_the_guest": 21}, "lowest_empty_orbital": {"eV": 5.39, "percent_on_the_guest": 15}}, "+2": {"nearest_atoms_Å": {"O": [1.88, 1.92, 2.35, 2.7, 2.89], "Y": [2.57, 2.77, 2.83, 2.94], "F": [2.99]}, "guest_off_its_site_Å": 2.09, "largest_move_of_a_host_atom_Å": 0.65, "the_cell's_moment_μB": 0, "highest_filled_orbital": {"eV": 1.95, "percent_on_the_guest": 36}, "lowest_empty_orbital": {"eV": 4.81, "percent_on_the_guest": 24}}, "+1": {"nearest_atoms_Å": {"O": [2.01, 2.41], "F": [2.49, 2.51, 2.63, 2.63, 2.86], "Y": [2.73, 2.77, 2.87]}, "guest_off_its_site_Å": 1.89, "largest_move_of_a_host_atom_Å": 0.33, "the_cell's_moment_μB": 1, "moment_on_the_guest_μB": 0.4, "highest_filled_orbital": {"eV": 1.86, "percent_on_the_guest": 45}, "lowest_empty_orbital": {"eV": 3.31, "percent_on_the_guest": 43}}, "0": {"nearest_atoms_Å": {"O": [1.96, 3.18], "Y": [2.55, 2.55, 2.77, 3.02], "F": [2.73, 2.85, 3.05, 3.12]}, "guest_off_its_site_Å": 0.76, "largest_move_of_a_host_atom_Å": 0.54, "the_cell's_moment_μB": 0, "highest_filled_orbital": {"eV": 2.47, "percent_on_the_guest": 46}, "lowest_empty_orbital": {"eV": 4.48, "percent_on_the_guest": 30}}, "-1": {"nearest_atoms_Å": {"Y": [2.6, 2.61, 2.62, 2.65], "F": [2.71, 2.79, 2.84], "O": [2.81, 3.01, 3.03]}, "guest_off_its_site_Å": 0.16, "largest_move_of_a_host_atom_Å": 0.41, "the_cell's_moment_μB": 1, "moment_on_the_guest_μB": 0.37, "highest_filled_orbital": {"eV": 2.62, "percent_on_the_guest": 46}, "lowest_empty_orbital": {"eV": 3.55, "percent_on_the_guest": 43}}, "-2": {"nearest_atoms_Å": {"Y": [2.54, 2.56, 2.57, 2.61], "F": [2.88, 2.91, 2.91], "O": [3.01, 3.02, 3.04]}, "guest_off_its_site_Å": 0.23, "largest_move_of_a_host_atom_Å": 0.62, "the_cell's_moment_μB": 0, "highest_filled_orbital": {"eV": 2.95, "percent_on_the_guest": 43}, "lowest_empty_orbital": {"eV": 5.6, "percent_on_the_guest": 1}}}}, "HSE06": {"moments_and_shares": "Hirshfeld's and Voronoi's, in our DFT code", "nearest_atoms_of_the_replaced_atom_Å": {"Y": [2.43, 2.43, 2.43, 2.43], "F": [2.59, 2.59, 2.59], "O": [2.72, 2.72, 2.72]}, "by_charge": {"+6": {"nearest_atoms_Å": {"O": [1.83, 1.83, 1.84, 1.86, 1.86, 1.87], "Y": [2.82, 2.83, 2.85, 3.04]}, "guest_off_its_site_Å": 2.04, "largest_move_of_a_host_atom_Å": 0.92, "the_cell's_moment_μB": 0, "highest_filled_orbital": {"eV": 0.05, "percent_on_the_guest": 0}, "lowest_empty_orbital": {"eV": 6.0, "percent_on_the_guest": 19}}, "+4": {"nearest_atoms_Å": {"O": [1.8, 1.81, 1.81, 2.49, 2.5, 2.52], "Y": [2.86, 2.86, 2.87], "F": [2.86]}, "guest_off_its_site_Å": 2.19, "largest_move_of_a_host_atom_Å": 0.72, "the_cell's_moment_μB": 0, "highest_filled_orbital": {"eV": 1.08, "percent_on_the_guest": 25}, "lowest_empty_orbital": {"eV": 6.69, "percent_on_the_guest": 9}}, "+2": {"nearest_atoms_Å": {"O": [1.86, 1.89, 2.38, 2.72, 2.9], "Y": [2.55, 2.76, 2.83, 2.96], "F": [3.01]}, "guest_off_its_site_Å": 2.08, "largest_move_of_a_host_atom_Å": 0.67, "the_cell's_moment_μB": 0, "highest_filled_orbital": {"eV": 2.22, "percent_on_the_guest": 45}, "lowest_empty_orbital": {"eV": 6.0, "percent_on_the_guest": 29}}, "+1": {"nearest_atoms_Å": {"O": [1.9, 2.57], "F": [2.53, 2.55, 2.62, 2.63, 2.91], "Y": [2.72, 2.75, 2.91]}, "guest_off_its_site_Å": 1.86, "largest_move_of_a_host_atom_Å": 0.33, "the_cell's_moment_μB": 1, "moment_on_the_guest_μB": 0.54, "highest_filled_orbital": {"eV": 2.24, "percent_on_the_guest": 52}, "lowest_empty_orbital": {"eV": 4.33, "percent_on_the_guest": 47}}, "0": {"nearest_atoms_Å": {"O": [1.95, 3.18], "Y": [2.56, 2.56, 2.77, 3.02], "F": [2.74, 2.85, 3.04, 3.13]}, "guest_off_its_site_Å": 0.74, "largest_move_of_a_host_atom_Å": 0.54, "the_cell's_moment_μB": 0, "highest_filled_orbital": {"eV": 2.85, "percent_on_the_guest": 56}, "lowest_empty_orbital": {"eV": 5.76, "percent_on_the_guest": 37}}, "-1": {"nearest_atoms_Å": {"Y": [2.59, 2.62, 2.65, 2.66], "F": [2.72, 2.8, 2.85], "O": [2.82, 3.02, 3.04]}, "guest_off_its_site_Å": 0.17, "largest_move_of_a_host_atom_Å": 0.44, "the_cell's_moment_μB": 1, "moment_on_the_guest_μB": 0.57, "highest_filled_orbital": {"eV": 2.96, "percent_on_the_guest": 58}, "lowest_empty_orbital": {"eV": 4.62, "percent_on_the_guest": 54}}, "-2": {"nearest_atoms_Å": {"Y": [2.52, 2.56, 2.58, 2.63], "F": [2.88, 2.9, 2.91], "O": [3.02, 3.04, 3.06]}, "guest_off_its_site_Å": 0.25, "largest_move_of_a_host_atom_Å": 0.63, "the_cell's_moment_μB": 0, "highest_filled_orbital": {"eV": 3.35, "percent_on_the_guest": 56}, "lowest_empty_orbital": {"eV": 6.73, "percent_on_the_guest": 1}}}}, "DD-RSH-CAM": {"moments_and_shares": "Hirshfeld's and Voronoi's, in our DFT code", "nearest_atoms_of_the_replaced_atom_Å": {"Y": [2.43, 2.43, 2.43, 2.43], "F": [2.59, 2.59, 2.59], "O": [2.72, 2.72, 2.72]}, "by_charge": {"+6": {"nearest_atoms_Å": {"O": [1.81, 1.81, 1.81, 1.83, 1.83, 1.84], "Y": [2.82, 2.82, 2.85, 3.03]}, "guest_off_its_site_Å": 2.06, "largest_move_of_a_host_atom_Å": 0.92, "the_cell's_moment_μB": 0, "highest_filled_orbital": {"eV": 0.02, "percent_on_the_guest": 0}, "lowest_empty_orbital": {"eV": 8.22, "percent_on_the_guest": 12}}, "+4": {"nearest_atoms_Å": {"O": [1.76, 1.77, 1.77, 2.5, 2.52, 2.54], "Y": [2.86, 2.86, 2.86, 2.87]}, "guest_off_its_site_Å": 2.18, "largest_move_of_a_host_atom_Å": 0.74, "the_cell's_moment_μB": 0, "highest_filled_orbital": {"eV": 1.38, "percent_on_the_guest": 29}, "lowest_empty_orbital": {"eV": 8.6, "percent_on_the_guest": 5}}, "+2": {"nearest_atoms_Å": {"O": [1.82, 1.86, 2.43, 2.76, 2.9], "Y": [2.56, 2.76, 2.83, 2.99], "F": [3.02]}, "guest_off_its_site_Å": 2.08, "largest_move_of_a_host_atom_Å": 0.69, "the_cell's_moment_μB": 0, "highest_filled_orbital": {"eV": 2.8, "percent_on_the_guest": 48}, "lowest_empty_orbital": {"eV": 8.06, "percent_on_the_guest": 27}}, "0": {"nearest_atoms_Å": {"O": [1.93], "Y": [2.56, 2.57, 2.79, 3.05], "F": [2.77, 2.89, 3.07, 3.12, 3.19]}, "guest_off_its_site_Å": 0.77, "largest_move_of_a_host_atom_Å": 0.58, "the_cell's_moment_μB": 0, "highest_filled_orbital": {"eV": 3.34, "percent_on_the_guest": 58}, "lowest_empty_orbital": {"eV": 7.7, "percent_on_the_guest": 36}}, "-1": {"nearest_atoms_Å": {"Y": [2.58, 2.65, 2.68, 2.69], "F": [2.74, 2.82, 2.89], "O": [2.84, 3.04, 3.08]}, "guest_off_its_site_Å": 0.21, "largest_move_of_a_host_atom_Å": 0.51, "the_cell's_moment_μB": 1, "moment_on_the_guest_μB": 0.59, "highest_filled_orbital": {"eV": 3.43, "percent_on_the_guest": 60}, "lowest_empty_orbital": {"eV": 6.47, "percent_on_the_guest": 55}}, "-2": {"nearest_atoms_Å": {"Y": [2.51, 2.59, 2.6, 2.64], "F": [2.89, 2.93, 2.94], "O": [3.05, 3.06, 3.07]}, "guest_off_its_site_Å": 0.26, "largest_move_of_a_host_atom_Å": 0.67, "the_cell's_moment_μB": 0, "highest_filled_orbital": {"eV": 3.87, "percent_on_the_guest": 58}, "lowest_empty_orbital": {"eV": 8.62, "percent_on_the_guest": 1}}}}}, "structure": {"host": {"relaxed_in": "r²SCAN", "relaxed_by": "our DFT code", "cell": {"a": 3.796, "c": 18.899}, "sites": [["Y", "6c", 0, 0, 0.2415], ["O", "6c", 0, 0, 0.1213], ["F", "6c", 0, 0, 0.3695]], "starting_structure": "a measured one from the Crystallography Open Database"}, "defect_in_r²SCAN": {"supercell_vectors_Å": [[7.592, -6.575, 0.0], [-7.592, -2.192, 6.3], [-1.898, -7.671, -6.3]], "the_16_nearest_atoms_from_the_guest_by_charge_Å": {"+6": [["O", -0.01, -1.54, -1.01], ["O", 1.34, 0.76, -1.02], ["O", 0.02, 1.56, 1.0], ["O", 1.37, -0.82, 0.97], ["O", -1.39, 0.81, -0.98], ["O", -1.37, -0.83, 0.99], ["Y", 2.18, -1.33, -1.23], ["Y", -2.2, -1.28, -1.26], ["Y", 0.02, 2.52, -1.33], ["Y", -1.9, 1.05, 2.16], ["Y", 1.96, 1.05, 2.15], ["Y", 0.03, -2.28, 2.14], ["F", 0.02, -0.05, 3.13], ["F", 1.86, -1.09, -3.42], ["F", -1.83, -1.08, -3.44], ["F", 0.02, 2.26, -3.53]], "+4": [["O", 1.36, 0.78, -0.94], ["O", -1.41, 0.8, -0.89], ["O", 0.0, -1.63, -0.87], ["O", 0.01, 2.26, 1.02], ["O", -1.95, -1.15, 1.06], ["O", 1.98, -1.13, 1.06], ["F", -0.01, 0.03, 2.86], ["Y", -1.9, 1.1, 1.84], ["Y", 2.22, -1.29, -1.29], ["Y", 1.9, 1.09, 1.86], ["Y", -2.21, -1.31, -1.29], ["Y", 0.0, -2.22, 1.85], ["Y", -0.01, 2.57, -1.33], ["F", -1.79, -1.05, -3.5], ["F", 1.8, -1.06, -3.5], ["F", 0.03, 2.21, -3.58]], "+2": [["O", 1.35, -0.92, 0.95], ["O", 1.25, 1.43, -0.3], ["O", -0.57, -2.26, -0.36], ["Y", 1.67, -1.49, -1.26], ["O", -2.39, 1.14, -0.53], ["Y", 1.33, 1.36, 2.01], ["Y", -0.64, 2.58, -0.97], ["O", -0.61, 2.47, 1.37], ["Y", -2.55, -1.13, -0.93], ["F", -0.47, 0.06, 2.96], ["Y", -0.65, -2.21, 1.92], ["O", -2.53, -1.06, 1.33], ["Y", -2.36, 1.15, 1.84], ["F", 1.2, -1.01, -3.38], ["F", 3.18, 0.01, -1.96], ["F", -0.55, 1.98, -3.2]], "+1": [["O", -0.23, 0.11, 1.99], ["O", -0.23, 0.11, -2.4], ["F", -0.41, -2.27, -0.93], ["F", 1.73, 1.54, -0.96], ["F", -2.34, -1.07, 0.53], ["F", -0.3, 2.56, 0.54], ["Y", 1.73, 1.43, 1.56], ["Y", -0.41, -2.24, 1.58], ["F", -2.38, 1.27, -0.96], ["Y", 1.7, -1.0, -2.08], ["Y", -2.23, 1.28, 1.46], ["Y", -0.3, 2.42, -1.93], ["Y", -2.26, -0.96, -1.93], ["F", 3.36, -1.92, -0.78], ["O", 1.57, -3.05, 2.0], ["O", 3.44, 0.13, 2.0]], "0": [["O", 1.11, 0.64, 1.49], ["Y", -0.86, 2.06, 1.23], ["Y", 1.39, -1.84, 1.09], ["F", -0.74, 1.87, -1.85], ["Y", -0.66, -0.33, -2.67], ["F", 1.65, -1.87, -1.37], ["Y", -2.43, -1.46, 1.06], ["F", -2.36, -1.39, -1.35], ["F", 1.12, 2.91, -0.01], ["O", -0.62, -2.68, 1.6], ["O", -2.59, 0.73, 1.69], ["F", 3.16, -0.44, 0.06], ["O", 1.31, 0.61, -3.1], ["Y", 3.09, 1.76, 0.94], ["F", -2.51, 2.87, -0.08], ["F", 3.1, 1.74, -1.39]], "-1": [["Y", -0.09, 0.08, -2.6], ["Y", 2.0, -1.03, 1.32], ["Y", -2.0, -1.01, 1.36], ["Y", -0.02, 2.29, 1.34], ["F", -0.03, 2.35, -1.35], ["F", -2.04, -1.08, -1.57], ["O", -0.01, -2.13, 1.83], ["F", 2.24, -1.25, -1.22], ["O", 1.98, 1.22, 1.91], ["O", -2.01, 1.21, 1.92], ["O", 0.05, -2.12, -2.92], ["O", 1.86, 1.12, -2.9], ["F", -1.92, -3.13, 0.15], ["O", -1.94, 1.21, -2.97], ["F", -3.76, 0.03, 0.16], ["F", 1.89, -3.27, 0.2]], "-2": [["Y", 0.17, -0.16, -2.53], ["Y", 0.02, 2.17, 1.36], ["Y", -1.87, -1.17, 1.33], ["Y", 1.92, -1.14, 1.35], ["F", 2.15, -1.28, -1.42], ["F", 0.06, 2.72, -1.01], ["F", -2.28, -1.44, -1.1], ["O", -1.97, 1.09, 2.0], ["O", 0.05, -2.32, 1.94], ["O", 2.04, 1.1, 1.97], ["O", -1.77, 0.96, -2.84], ["O", 1.96, 1.07, -2.86], ["O", 0.05, -2.32, -2.87], ["F", -1.94, 3.23, 0.31], ["F", -3.77, 0.0, 0.26], ["F", 3.83, -0.09, 0.23]]}}}, "notes": {"on all the methods": ["Charges from +6 to −2 were calculated, in a supercell of 66 atoms whose images lie 10.0 Å apart. There, at one mean-value k-point, away from Γ, VASP relaxed 174 defect structures with PBEsol, and then, with r²SCAN, the best at each charge that the defect held. A relaxation stops, often at its first step in the second functional, once it is predicted to gain under 4 meV more in the first or 8 meV in the second (16 after its first step), and that gain is counted. One that runs out of steps may have up to 50 meV left. The size correction (after Kumagai and Oba) uses a static permittivity of 11.8 to 12.6 by axis. Of the structures in PBEsol, 100 began from random distortions, at charges of +6, +5, +4, +3, +2, +1, 0, −1 and −2. Where PBEsol left other forms near the best there, the lowest few were relaxed in r²SCAN too. Last, 14 in PBEsol began from the best structure of a nearby charge, which led to a lower state at a charge of +5, +4, +3 and +2. That stage, with its finds carried to nearby charges, lowered the first supercell's own state by 0.13 eV at +5, 0.69 eV at +4, 0.36 eV at +3, 0.23 eV at +2 and 0.07 eV at 0.", "Only the nearest neighbours are listed, so longer bonds may be left out.", "Every value leaves out spin–orbit coupling, which in r²SCAN hardly changes the host's gap.", "The host was relaxed with its symmetry kept. On a coarser k-mesh that both codes took, VASP's gap with the supercell's PAW files differs from our DFT code's in HSE06 by −0.002 eV (+0.0%), and in DD-RSH-CAM by +0.013 eV (+0.2%).", "DD-RSH-CAM's share of exact exchange comes from the electronic permittivity in r²SCAN, and wasn't made self-consistent. Fitted to the screening in the random-phase approximation on r²SCAN's bands, its inverse range is 1.47 Å⁻¹.", "The search can still miss a lower structure. In 91 settled defects of a random sample, twelve further random starting structures at each charge that they held lowered the least energy at some Fermi level by over 0.1 eV in 11, in r²SCAN's first supercell. The median of those falls was 0.4 eV (17% of the gap), and the largest 1.9 eV. Counting unstable charges too, 27 of 424 states fell by over 0.1 eV. This record's values include no such further random structures.", "At a charge of +5, +3, +2 and 0, the search's last stage replaced its earlier state, for a gain of under 0.5 eV. That earlier state could still be the lower in a larger supercell or a hybrid.", "To scale any error here, 0.1 eV is 1.5% of this crystal's gap in HSE06. The tests and other runs of ours that the methods' notes cite mostly used earlier builds of the programs."], "on r²SCAN": ["Aligned by the mean electrostatic potential, HSE06's valence-band top lies 0.74 eV below r²SCAN's, and its conduction-band bottom 0.39 eV above r²SCAN's, whose gap is 5.50 eV with the supercell's settings. Unless it is said below, a deep level stays put while those edges move, so its depth changes by that edge's shift.", "With r²SCAN, VASP also relaxed the states that are stable or nearly so in a larger supercell, of 132 atoms whose images lie 12.8 Å apart, and corrected them likewise. That changed their energies by +0.26 eV at +6, +0.17 eV at +5, −0.20 eV at +4, +0.11 eV at +3, +0.04 eV at +2, −0.10 eV at +1, −0.03 eV at 0, −0.08 eV at −1 and −0.15 eV at −2. The results include those changes, while the structures and the relaxation that follows a capture are the first cell's. Any other charge takes the change of the nearest one that was repeated. Counting from the valence-band top, the first cell alone gave (+6/+4) at 1.73 eV; (+4/+2) at 2.79 eV; (+2/+1) at 3.26 eV; (+1/0) at 3.40 eV; (0/−1) at 3.96 eV; (−1/−2) at 4.36 eV. A still larger cell might move (+6/+4), (+4/+2), (+2/+1) and the formation energy by up to as much again, either way.", "The level (+6/+4) takes more than one electron at once (negative U), and there the charge +5 lies 0.78 eV higher. The level (+4/+2) takes more than one electron at once (negative U), and there the charge +3 lies 0.52 eV higher.", "At a charge of −2, it has 4 Y at 2.54 to 2.61 Å, 3 F at 2.88 to 2.91 Å and 3 O at 3.01 to 3.04 Å, where F had 4 Y at 2.43 Å, 3 F at 2.58 Å and 3 O at 2.72 Å. At a charge of −1, with one unpaired electron and 50% of the atoms' spin on one As, it has 4 Y at 2.60 to 2.65 Å, 3 F at 2.71 to 2.84 Å and 3 O at 2.81 to 3.03 Å, where F had 4 Y at 2.43 Å, 3 F at 2.58 Å and 3 O at 2.72 Å. At a charge of 0, it has 1 O at 1.96 Å, 2 Y at 2.55 Å and 1 F at 2.73 Å, where F had 4 Y at 2.43 Å, 3 F at 2.58 Å and 3 O at 2.72 Å (of which 2 Y are now 2.77 to 3.02 Å away, 2 O are now 3.18 Å away and 2 F are now 2.85 to 3.05 Å away), and lies 0.8 Å off the site. At a charge of +1, with one unpaired electron and 50% of the atoms' spin on one As, it has 2 O at 2.01 to 2.41 Å and 2 F at 2.50 Å, where F had 4 Y at 2.43 Å, 3 F at 2.58 Å and 3 O at 2.72 Å (of which 4 Y are now 2.73 to 4.37 Å away, 2 O are now 3.98 Å away and 1 F is now 3.95 Å away), and lies 1.9 Å off the site. At a charge of +2, it has 4 O at 1.88 to 2.70 Å and 1 Y at 2.57 Å, where F had 4 Y at 2.43 Å, 3 F at 2.58 Å and 3 O at 2.72 Å (of which 3 Y are now 2.83 to 4.58 Å away and 3 F are now 3.72 to 4.00 Å away), and lies 2.1 Å off the site.", "At a charge of 0 the defect can capture a hole from the valence-band top, which frees 3.47 eV. The atoms then move, by 10.7 amu^½ Å in mass-weighted distance, and give 1.18 eV to phonons, so the emission peaks at 2.30 eV. Of that relaxation, 0.42 eV is the correction for the cell's size, mostly for the ions' polarisation beyond it. The motion and its forces are only those within the cell. Any error in HSE06's gap passes into these energies. So this capture's relaxation probably includes a step from one well to another, which one pair of parabolas doesn't describe, and no phonon energy, Huang–Rhys factor, barrier or width is given. The two charges' structures weren't found in matching places and orientations, and copies that are alike in the crystal can differ in energy in this supercell at its one k-point. So the final state was relaxed again from its copy nearest the initial structure, and ended 0.06 eV lower. The forces lead towards that copy, so the relaxation and distance above are to it. The hole is taken from its band's edge, though by this method it first traps itself in this crystal, by 0.97 eV, which would lower the zero-phonon line by as much. In our tests of an earlier version of this method in GaN, emission peaks were 0.15 to 0.9 eV too low, or 4 to 26% of its gap.", "At a charge of +6 the correction for the cell's size is 5.2 eV. It takes the charge as a point, and hasn't been tested here at so high a charge, so what rests on that state is less sure than usual.", "F₂ and O₂ are taken as no richer than at 1000 K and 1 bar, and all else is at 0 K. With the Fermi level less than 1.64 eV above the valence-band top its energy is below zero, so it would form until it had pushed the Fermi level back.", "The size correction reaches 5.2 eV in the first supercell, so the energy at a charge of +6, +5, +4 and +3 is less sure. Its structure at a charge of +6 and +4 isn't described here, and may differ by bonds that are broken or made. HSE06 often makes so wide a gap too narrow, by a few tenths of an eV or, in the widest, by over 2 eV, so levels may lie further from one edge or both than is given, and one just inside the true gap may be missed. The edges' error also passes into the formation energies of charged states, and of those with a shallow or localised carrier.", "The chemical potentials rest on energies at 0 K in r²SCAN, by our DFT code, of the elements, the host and any competing phases, each relaxed within its symmetry and searched for lower magnetic states in small cells. Those phases were picked from lists of known and predicted crystals by earlier calculations and learned potentials' estimates, so one may have been missed. Unmeasured cells that seem to be only the host with a little of the guest weren't counted.", "At a charge of +2 it has moved so far that it is really an interstitial beside a vacancy."], "on HSE06": ["Our DFT code then relaxed the perfect cell and nine of the defect's structures in HSE06, on the same lattice. The perfect cell's atoms moved by up to 0.01 Å, which gained 0.02 eV, and the defect's structures were given the same moves beforehand. The valence-band top and the gap of 6.64 eV are HSE06's by our DFT code for the crystal's own cell, whose atoms were relaxed likewise, but on a k-mesh and with its symmetry kept. That hardly changed the gap.", "At each structure's end our DFT code searched for a lower electronic state, with the net spin free. The atoms were held in that search, so it can miss a state that is lower only once they have moved. For the states that count it found none more than 0.03 eV lower.", "With r²SCAN, VASP also relaxed the states that are stable or nearly so in a larger supercell, of 132 atoms whose images lie 12.8 Å apart, and corrected them likewise. That changed their energies by +0.26 eV at +6, +0.17 eV at +5, −0.20 eV at +4, +0.11 eV at +3, +0.04 eV at +2, −0.10 eV at +1, −0.03 eV at 0, −0.08 eV at −1 and −0.15 eV at −2. HSE06 wasn't run in that cell, and its energies at those charges are given the same changes. A still larger cell might move a level by up to as much again, either way. Any other charge takes the change of the nearest one that was repeated.", "As the Fermi level rises through the gap, the defect's charge goes from +6 to +4, then +2, then +1, then 0, then −1, then −2. (+6/+4) lies 1.70 eV above the valence-band top and 4.94 eV below the conduction-band bottom. It takes more than one electron at once (negative U), and there the charge +5 lies 0.91 eV higher. (+4/+2) lies 3.06 eV above the valence-band top and 3.58 eV below the conduction-band bottom. It takes more than one electron at once (negative U), and there the charge +3 lies 0.67 eV higher. (+2/+1) lies 3.32 eV above the valence-band top and 3.31 eV below the conduction-band bottom. (+1/0) lies 3.44 eV above the valence-band top and 3.20 eV below the conduction-band bottom. (0/−1) lies 4.03 eV above the valence-band top and 2.60 eV below the conduction-band bottom. (−1/−2) lies 4.32 eV above the valence-band top and 2.32 eV below the conduction-band bottom.", "Counting from the valence-band top, the study from r²SCAN's energies, in the same gap, has (+6/+4) at 1.50 eV; (+4/+2) at 2.91 eV; (+2/+1) at 3.11 eV; (+1/0) at 3.47 eV; (0/−1) at 3.91 eV; (−1/−2) at 4.29 eV.", "At a charge of −2, it has 4 Y at 2.52 to 2.63 Å, 3 F at 2.88 to 2.91 Å and 3 O at 3.02 to 3.06 Å, where F had 4 Y at 2.43 Å, 3 F at 2.59 Å and 3 O at 2.72 Å, and lies 0.3 Å off the site. At a charge of −1, with one unpaired electron and 57% of the atoms' spin on one As, it has 4 Y at 2.59 to 2.66 Å, 3 F at 2.72 to 2.85 Å and 3 O at 2.82 to 3.04 Å, where F had 4 Y at 2.43 Å, 3 F at 2.59 Å and 3 O at 2.72 Å. At a charge of 0, it has 1 O at 1.95 Å, 2 Y at 2.56 Å and 1 F at 2.74 Å, where F had 4 Y at 2.43 Å, 3 F at 2.59 Å and 3 O at 2.72 Å (of which 2 Y are now 2.77 to 3.02 Å away, 2 O are now 3.18 Å away and 2 F are now 2.85 to 3.04 Å away), and lies 0.7 Å off the site. At a charge of +1, with one unpaired electron and 54% of the atoms' spin on one As, it has 1 O at 1.90 Å and 2 F at 2.54 Å, where F had 4 Y at 2.43 Å, 3 F at 2.59 Å and 3 O at 2.72 Å (of which 4 Y are now 2.72 to 4.33 Å away, 2 O are now 3.93 Å away and 1 F is now 3.93 Å away), and lies 1.9 Å off the site. At a charge of +2, it has 4 O at 1.86 to 2.72 Å and 1 Y at 2.55 Å, where F had 4 Y at 2.43 Å, 3 F at 2.59 Å and 3 O at 2.72 Å (of which 3 Y are now 2.83 to 4.58 Å away and 3 F are now 3.71 to 4.01 Å away), and lies 2.1 Å off the site.", "The defect's own relaxation in HSE06 gained 0.04 eV at +6, 0.06 eV at +5, 0.05 eV at +4, 0.05 eV at +3, 0.03 eV at +2, 0.05 eV at +1, 0.01 eV at 0, 0.02 eV at −1 and 0.03 eV at −2.", "At a charge of +1 the defect can capture a hole from the valence-band top, which frees 3.32 eV. The atoms then rearrange, by 25.0 amu^½ Å in mass-weighted distance, and give 2.25 eV to phonons, so the emission peaks at 1.07 eV. Of that relaxation, 0.56 eV is the correction for the cell's size, mostly for the ions' polarisation beyond it. The motion and its forces are only those within the cell. An atom moves by 1.5 Å or more, even to the nearest copy of the final structure. Any error in HSE06's gap passes into these energies. So this capture's relaxation probably includes a step from one well to another, which one pair of parabolas doesn't describe, and no phonon energy, Huang–Rhys factor, barrier or width is given. The two charges' structures weren't found in matching places and orientations, and copies that are alike in the crystal can differ in energy in this supercell at its one k-point. So the final state was relaxed again from its copy nearest the initial structure, and ended 0.13 eV higher. The relaxation above is to the state as first found, and is unsure by at least that difference, which is 6% of it. This hybrid's light, as it's calculated here, wasn't checked against measurement.", "At a charge of +6 the correction for the cell's size is 3.8 eV. It takes the charge as a point, and hasn't been tested here at so high a charge, so what rests on that state is less sure than usual.", "The charge +1 is stable by only 0.06 eV, which is within this method's error, so it may not be stable at all. HSE06 often makes so wide a gap too narrow, by a few tenths of an eV or, in the widest, by over 2 eV, so levels may lie further from one edge or both than is given, and one just inside the true gap may be missed.", "At a charge of +2 it has moved so far that it is really an interstitial beside a vacancy."], "on DD-RSH-CAM": ["Our DFT code then relaxed the perfect cell and nine of the defect's structures in DD-RSH-CAM, on the same lattice. The perfect cell's atoms moved by up to 0.01 Å, which gained 0.02 eV, and the defect's structures were given the same moves beforehand. The valence-band top and the gap of 8.52 eV are DD-RSH-CAM's by our DFT code for the crystal's own cell, whose atoms were relaxed likewise, but on a k-mesh and with its symmetry kept. That hardly changed the gap. DD-RSH-CAM's share of exact exchange falls from 100% at short range to 31% at long range, which is the inverse of the crystal's electronic permittivity, and is half way between at 0.3 Å.", "At each structure's end our DFT code searched for a lower electronic state, with the net spin free. The atoms were held in that search, so it can miss a state that is lower only once they have moved. For the states that count it found none more than 0.03 eV lower.", "With r²SCAN, VASP also relaxed the states that are stable or nearly so in a larger supercell, of 132 atoms whose images lie 12.8 Å apart, and corrected them likewise. That changed their energies by +0.26 eV at +6, +0.17 eV at +5, −0.20 eV at +4, +0.11 eV at +3, +0.04 eV at +2, −0.10 eV at +1, −0.03 eV at 0, −0.08 eV at −1 and −0.15 eV at −2. DD-RSH-CAM wasn't run in that cell, and its energies at those charges are given the same changes. A still larger cell might move a level by up to as much again, either way. Any other charge takes the change of the nearest one that was repeated.", "As the Fermi level rises through the gap, the defect's charge goes from +6 to +4, then +2, then 0, then −1, then −2. (+6/+4) lies 3.19 eV above the valence-band top and 5.34 eV below the conduction-band bottom. It takes more than one electron at once (negative U), and there the charge +5 lies 1.10 eV higher. (+4/+2) lies 4.33 eV above the valence-band top and 4.20 eV below the conduction-band bottom. It takes more than one electron at once (negative U), and there the charge +3 lies 0.84 eV higher. (+2/0) lies 4.59 eV above the valence-band top and 3.93 eV below the conduction-band bottom. It takes more than one electron at once, but there the charge +1 lies 0.04 eV higher, so near that a negative U isn't shown. (0/−1) lies 5.22 eV above the valence-band top and 3.31 eV below the conduction-band bottom. (−1/−2) lies 5.53 eV above the valence-band top and 3.00 eV below the conduction-band bottom.", "Counting from the valence-band top, the study from r²SCAN's energies, in HSE06's gap of 6.6 eV, has (+6/+4) at 1.50 eV; (+4/+2) at 2.91 eV; (+2/+1) at 3.11 eV; (+1/0) at 3.47 eV; (0/−1) at 3.91 eV; (−1/−2) at 4.29 eV. That puts (+6/+4) 5.14 eV, (+4/+2) 3.73 eV, (+2/+1) 3.53 eV, (+1/0) 3.17 eV, (0/−1) 2.73 eV and (−1/−2) 2.34 eV below HSE06's conduction-band bottom.", "At a charge of −2, it has 4 Y at 2.51 to 2.64 Å, 3 F at 2.89 to 2.94 Å and 2 O at 3.05 Å, where F had 4 Y at 2.43 Å, 3 F at 2.59 Å and 3 O at 2.72 Å (of which 1 O is now 3.07 Å away), and lies 0.3 Å off the site. At a charge of −1, with one unpaired electron and 60% of the atoms' spin on one As, it has 4 Y at 2.58 to 2.69 Å, 3 F at 2.74 to 2.89 Å and 3 O at 2.84 to 3.08 Å, where F had 4 Y at 2.43 Å, 3 F at 2.59 Å and 3 O at 2.72 Å. At a charge of 0, it has 1 O at 1.93 Å, 2 Y at 2.57 Å and 1 F at 2.77 Å, where F had 4 Y at 2.43 Å, 3 F at 2.59 Å and 3 O at 2.72 Å (of which 2 Y are now 2.79 to 3.05 Å away, 2 O are now 3.20 Å away and 2 F are now 2.89 to 3.07 Å away), and lies 0.8 Å off the site. At a charge of +2, it has 4 O at 1.82 to 2.76 Å and 1 Y at 2.56 Å, where F had 4 Y at 2.43 Å, 3 F at 2.59 Å and 3 O at 2.72 Å (of which 3 Y are now 2.83 to 4.58 Å away and 3 F are now 3.71 to 4.02 Å away), and lies 2.1 Å off the site. At a charge of +4, it has 3 O at 1.77 Å, where F had 4 Y at 2.43 Å, 3 F at 2.59 Å and 3 O at 2.72 Å (of which 4 Y are now 2.86 to 4.67 Å away and 3 F are now 4.06 to 4.21 Å away), and lies 2.2 Å off the site, and 3 O atoms have moved 0.7 Å towards the defect's site.", "The defect's own relaxation in DD-RSH-CAM gained 0.17 eV at +6, 0.20 eV at +5, 0.19 eV at +4, 0.15 eV at +3, 0.11 eV at +2, 0.13 eV at +1, 0.05 eV at 0, 0.06 eV at −1 and 0.06 eV at −2.", "The following capture's numbers are only for information, and aren't settled, since one of its two states isn't counted as stable. At a charge of 0 the defect can capture a hole from the valence-band top, which frees 4.56 eV. The atoms then move, by 10.5 amu^½ Å in mass-weighted distance, and give 1.13 eV to phonons, so the emission peaks at 3.43 eV. Of that relaxation, 0.43 eV is the correction for the cell's size, mostly for the ions' polarisation beyond it. The motion and its forces are only those within the cell. Any error in DD-RSH-CAM's gap passes into these energies. So this capture's relaxation probably includes a step from one well to another, which one pair of parabolas doesn't describe, and no phonon energy, Huang–Rhys factor, barrier or width is given. This capture is at the level (+1/0), 4.56 eV above the valence-band top and 3.97 eV below the conduction-band bottom. That isn't among the levels above, since the state at a charge of +1 misses being stable by 0.04 eV where it comes nearest. In that state, with one unpaired electron and 55% of the atoms' spin on one As, it has 1 O at 1.86 Å and 2 F at 2.56 Å, where F had 4 Y at 2.43 Å, 3 F at 2.59 Å and 3 O at 2.72 Å (of which 4 Y are now 2.72 to 4.30 Å away, 2 O are now 3.92 Å away and 1 F is now 3.94 Å away), and lies 1.8 Å off the site.", "At a charge of +6 the correction for the cell's size is 3.9 eV. It takes the charge as a point, and hasn't been tested here at so high a charge, so what rests on that state is less sure than usual.", "In our tests on oxides of Zn, Cd or main-group metals, DD-RSH-CAM's gap was usually wider than the measured one, in nine of them by 0.7 eV on average. So this gap may be too wide, and levels may lie nearer one edge or both than is given.", "At a charge of +2 and +4 it has moved so far that it is really an interstitial beside a vacancy."]}, "run_times": ["HSE06 single point, with a search for lower states, in our DFT code, 2 runs (66 atoms): 251 to 615 s each on 8 vCPUs (AMD EPYC, Intel Xeon).", "HSE06 relaxation, with a search for lower states, in our DFT code, 11 runs (66 atoms): 174 to 1,696 s each on 8 vCPUs (AMD EPYC, Intel Xeon).", "HSE06 band edges of the host in our DFT code (6 atoms): 12 s on 16 vCPUs (AMD EPYC).", "HSE06 relaxation of the host's own cell in our DFT code (6 atoms): 43 s on 8 vCPUs (AMD EPYC).", "HSE06 band edges of the host in our DFT code (6 atoms): 22 s on 8 vCPUs (AMD EPYC).", "DD-RSH-CAM single point, with a search for lower states, in our DFT code, 2 runs (66 atoms): 415 to 799 s each on 8 vCPUs (AMD EPYC, Intel Xeon).", "DD-RSH-CAM relaxation, with a search for lower states, in our DFT code, 11 runs (66 atoms): 368 to 2,369 s each on 8 vCPUs (AMD EPYC, Intel Xeon).", "DD-RSH-CAM band edges of the host in our DFT code (6 atoms): 27 s on 16 vCPUs (AMD EPYC).", "DD-RSH-CAM relaxation of the host's own cell in our DFT code (6 atoms): 59 s on 8 vCPUs (AMD EPYC).", "DD-RSH-CAM band edges of the host in our DFT code (6 atoms): 104 s on 8 vCPUs (Intel Xeon).", "HSE06 single point of a reference in our DFT code, 2 runs (2 atoms): 5 to 57 s each on 8 vCPUs (AMD EPYC).", "r²SCAN single point, with a search for lower states, in our DFT code, 8 runs (66 atoms): 31 to 144 s each on 8 vCPUs (AMD EPYC, Intel Xeon).", "r²SCAN single point of a reference in our DFT code, 2 runs (2 atoms): 5 to 6 s each on 8 vCPUs (AMD EPYC).", "G₀W₀ of the host in our DFT code (6 atoms): 42 s on 16 vCPUs (AMD EPYC).", "G₀W₀ of a doped supercell in our DFT code, 5 runs (66 atoms): 54 to 366 s each on 16 vCPUs (AMD EPYC, Intel Xeon)."]}